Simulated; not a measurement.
{"formula": "BaAg5In7", "space_group": "Imm2", "property": "electric field gradients and quadrupole couplings", "method": {"name": "r²SCAN", "program": "dft", "known_error": "In our tests on 74 crystals, 83 quadrupole couplings of various elements lay typically 10% from the measured ones, and within 25% four times in five, though small ones can be far off."}, "notes": ["The gradients are for atoms at rest. Vzz is the tensor's principal value of largest size. A coupling is the size of eQVzz/h, for the isotope's tabulated quadrupole moment Q (Stone, IAEA, INDC(NDS)-0833, 2021). A site's number counts its element's sites in the structure's order.", "Spin–orbit coupling is left out, which can move the gradients at and beside In. In our tests it moved some heavy elements' by next to nothing, and Bi's in Bi₂Se₃ by over half."], "caution": "Some of these results are doubtful; see the notes after them.", "values": {"sites": {"Ba": {"Vzz_1e21_V_per_m2": 1.66, "asymmetry": 0.76, "isotope": "137Ba", "quadrupole_coupling_size_MHz": 9.48, "highest_NQR_line_MHz": 5.17}, "Ag1": {"Vzz_1e21_V_per_m2": -3.56, "asymmetry": 0.7}, "Ag2": {"Vzz_1e21_V_per_m2": -1.42, "asymmetry": 0.69}, "In1": {"Vzz_1e21_V_per_m2": -8.13, "asymmetry": 0.92, "Vzz_axis": "along c (towards a neighbouring In)", "isotope": "115In", "quadrupole_coupling_size_MHz": 152, "highest_NQR_line_MHz": 23.5}, "In2": {"Vzz_1e21_V_per_m2": -6.57, "asymmetry": 0.93, "Vzz_axis": "along c (towards a neighbouring In)", "isotope": "115In", "quadrupole_coupling_size_MHz": 123, "highest_NQR_line_MHz": 18.9}, "In3": {"Vzz_1e21_V_per_m2": 5.37, "asymmetry": 0.64, "Vzz_axis": "along c", "isotope": "115In", "quadrupole_coupling_size_MHz": 100, "highest_NQR_line_MHz": 16.1}, "In4": {"Vzz_1e21_V_per_m2": 7.05, "asymmetry": 0.32, "Vzz_axis": "at 77° to its shortest bond (to Ag)", "isotope": "115In", "quadrupole_coupling_size_MHz": 132, "highest_NQR_line_MHz": 21.7}, "In5": {"Vzz_1e21_V_per_m2": 7.57, "asymmetry": 0.51, "Vzz_axis": "along a", "isotope": "115In", "quadrupole_coupling_size_MHz": 141, "highest_NQR_line_MHz": 23.0}}}, "structure": {"cell": {"a": 5.878, "b": 10.063, "c": 9.997}, "sites": [["Ba", "2a", 0, 0, 0], ["Ag", "2b", 0, 0.5, 0.2757], ["Ag", "8e", 0.2482, 0.2471, 0.7485], ["In", "2a", 0, 0, 0.351], ["In", "2a", 0, 0, 0.6515], ["In", "2b", 0, 0.5, 0.7289], ["In", "4d", 0, 0.288, 0.4932], ["In", "4d", 0, 0.3495, 0.0085]], "relaxed_in": "r²SCAN", "starting_structure": "a calculated one from the Alexandria database"}, "ground_state": {"method": "r²SCAN", "program": "dft", "energy_above_hull_meV_per_atom": 26, "magnetic_order": "none"}, "notes_on_the_results": {"notes": ["By Löwdin's projections, In1's p orbital along the axis of Vzz holds 0.74 electrons, and the two across it 0.66 each on average; In4's p orbital along the axis of Vzz holds 0.63 electrons, and the two across it 0.80 each on average; In5's p orbital along the axis of Vzz holds 0.60 electrons, and the two across it 0.77 each on average. These counts move charge from anions to cations, so they compare only between sites with like neighbours, and to about 0.03 electron. In our tests an imbalance of under 0.2 electron followed the gradient poorly.", "At Ba, Ag1 and Ag2, a coarser mesh of k-points may change the gradient by up to a quarter, or by 0.04 × 10²¹ V/m² where it is small.", "Where the asymmetry is near 1, Vzz's sign and axis say little."]}, "run_times": {"this_property": ["r²SCAN single point with electric field gradients, 2 runs (13 atoms): 18 s (320 k-points) and 41 s (768 k-points) on 16 vCPUs (AMD EPYC).", "r²SCAN single point (13 atoms, 320 k-points): 30 s on 16 vCPUs (AMD EPYC).", "Together these used 24 vCPU-minutes."]}}